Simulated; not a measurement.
{"formula": "Cs3NaAg2As2", "space_group": "Pm", "property": "electric field gradients and quadrupole couplings", "method": {"name": "r²SCAN+rVV10", "program": "dft", "known_error": "In our tests on 74 crystals, 83 quadrupole couplings of various elements lay typically 10% from the measured ones, and within 25% four times in five, though small ones can be far off."}, "notes": ["The gradients are for atoms at rest. Vzz is the tensor's principal value of largest size. A coupling is the size of eQVzz/h, for the isotope's tabulated quadrupole moment Q (Stone, IAEA, INDC(NDS)-0833, 2021). A site's number counts its element's sites in the structure's order.", "The remaining notes are on the crystal's structure and ground state.", "The gap in r²SCAN+rVV10 is typically 20 to 30% too narrow, by our tests."], "caution": "Some of these results are doubtful; see the notes after them.", "structure": {"cell": {"a": 6.797, "b": 6.007, "c": 6.752, "beta": 102.89}, "sites": [["Cs", "1a", 0, 0, 0], ["Cs", "1a", 0.3332, 0, 0.642], ["Cs", "1b", 0.628, 0.5, 0.9103], ["Na", "1b", 0.352, 0.5, 0.3173], ["Ag", "2c", 0.7926, 0.2443, 0.434], ["As", "1a", 0.5326, 0, 0.2014], ["As", "1b", 0.0629, 0.5, 0.6246]], "relaxed_in": "r²SCAN+rVV10", "starting_structure": "a calculated one from the Open Quantum Materials Database"}, "values": {"sites": {"Cs1": {"Vzz_1e21_V_per_m2": -6.98, "asymmetry": 0.91, "isotope": "133Cs", "quadrupole_coupling_size_MHz": 0.579, "highest_NQR_line_MHz": 0.113}, "Cs2": {"Vzz_1e21_V_per_m2": -5.5, "asymmetry": 0.39, "isotope": "133Cs", "quadrupole_coupling_size_MHz": 0.456, "highest_NQR_line_MHz": 0.096}, "Cs3": {"Vzz_1e21_V_per_m2": -7.01, "asymmetry": 0.18, "isotope": "133Cs", "quadrupole_coupling_size_MHz": 0.582, "highest_NQR_line_MHz": 0.124}, "Na": {"Vzz_1e21_V_per_m2": 1.23, "asymmetry": 0.47, "isotope": "23Na", "quadrupole_coupling_size_MHz": 3.1, "highest_NQR_line_MHz": 1.61}, "Ag": {"Vzz_1e21_V_per_m2": -20.6, "asymmetry": 0.21}, "As1": {"Vzz_1e21_V_per_m2": -11.0, "asymmetry": 0.15, "Vzz_axis": "at 86° to its shortest bond (to Ag)", "isotope": "75As", "quadrupole_coupling_size_MHz": 82.8, "highest_NQR_line_MHz": 41.6}, "As2": {"Vzz_1e21_V_per_m2": 4.94, "asymmetry": 0.56, "Vzz_axis": "at 44° to its shortest bond (to Ag)", "isotope": "75As", "quadrupole_coupling_size_MHz": 37.2, "highest_NQR_line_MHz": 19.5}}}, "ground_state": {"method": "r²SCAN+rVV10", "program": "dft", "energy_above_hull_meV_per_atom": 51, "magnetic_order": "none"}, "notes_on_the_results": {"notes": ["By Löwdin's projections, As1's p orbital along the axis of Vzz holds 1.43 electrons, and the two across it 1.33 each on average; As2's p orbital along the axis of Vzz holds 1.34 electrons, and the two across it 1.37 each on average. These counts move charge from anions to cations, so they compare only between sites with like neighbours, and to about 0.03 electron. In our tests an imbalance of under 0.2 electron followed the gradient poorly.", "Where the asymmetry is near 1, Vzz's sign and axis say little."]}, "run_times": {"this_property": ["r²SCAN+rVV10 single point with electric field gradients (8 atoms, 150 k-points): 78 s on 4 vCPUs (Intel Xeon).", "r²SCAN+rVV10 single point (8 atoms, 150 k-points): 83 s on 4 vCPUs (Intel Xeon).", "Together these used 11 vCPU-minutes."]}}